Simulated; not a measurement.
{"formula": "La0.625Y0.375ScO3", "space_group": "Pnma", "property": "random alloy", "of": {"alloy": "La1-xYxScO3", "x": 0.375}, "method": {"name": "r²SCAN on a special quasirandom cell of 120 atoms, at 0 K and without the entropy of mixing; the gap is HSE06's without spin–orbit coupling, self-consistent on one k-point, plus what a dense mesh adds in the end members, and with degenerate band edges averaged", "program": "The DFT code, and icet 4.0 for the arrangement", "known_error": "In our tests on crystals other than halides to which it gave 4 to 6 eV, HSE06 missed 14 measured band gaps by 0.4 eV on average, nearly always too narrow, and 28 edges of absorption by as much, either way; in 15 alloys, mostly of tetrahedral semiconductors, its bowing was 0.2 eV off on average."}, "notes": ["A point with no name holds a band edge of an end member, and in the alloy may lie on a valley's slope.", "Coordinates of k are in the reciprocal axes of the conventional cell."], "structure": {"cell": {"a": 5.771, "b": 8.03, "c": 5.586}, "sites": [[{"La": 0.625, "Y": 0.375}, "4c", 0.0513, 0.25, 0.4848], ["Sc", "4a", 0, 0, 0], ["O", "4c", 0.4586, 0.25, 0.6102], ["O", "8d", 0.2013, 0.5588, 0.7004]], "relaxed_in": "r²SCAN", "starting_structure": "one between the relaxed LaScO3 and YScO3, both begun in the structure of LaScO3, which is a measured one from the Crystallography Open Database"}, "values": {"band_gap_eV": 5.95, "band_gap_with_spin_orbit_eV": 5.94, "gap_type": "direct", "valence_top_at": "Γ", "conduction_bottom_at": "Γ", "gaps_to_the_conduction_edge_at_other_points_eV": {"near k = (0.05, 0.04, 0.25)": 6.03, "zone-boundary point k = (0.5, 0, 0.5)": 6.39}, "bowing_at_this_x_eV": 0.31, "end_members_gaps_in_this_structure_eV": {"LaScO3": 5.85, "YScO3": 6.33}, "mixing_energy_meV_per_atom": 11.8, "interaction_parameter_eV_per_shared_site": 0.252, "formation_energy_eV_per_atom": -3.828, "density_g_per_cm3": 5.47, "volume_Å3_per_atom": 12.94, "volume_above_vegards_law_percent": 0.2}, "ground_state": {"method": "r²SCAN", "program": "dft", "energy_above_hull_meV_per_atom": 18}, "notes_on_the_results": {"notes": ["Among measured and predicted phases the hull is of LaScO3 (Pnma), Y3ScO6 (R-3) and Sc2O3 (Ia-3), and lies 6 meV per atom below the end members in this structure, from which the mixing energy is taken.", "The structure is the supercell's average, in LaScO3's symmetry, and the atoms lie up to 0.16 Å from its sites. A learned potential took the relaxation's first steps, and DFT finished it.", "The formation energy is relative to double hcp La, hcp Y (ferromagnetic in r²SCAN, unlike the real metal; the moments lower that metal by about 40 meV per Y atom), hcp Sc (ferromagnetic in r²SCAN, unlike the real metal; the moments lower that metal by about 40 meV per Sc atom) and O₂ molecules."]}, "run_times": {"this_property": ["r²SCAN single point, 2 runs (20 atoms): 14 s (36 k-points, spin-polarised) and 15 s (150 k-points) on 4 vCPUs (AMD EPYC).", "r²SCAN relaxation (20 atoms, 36 k-points, 5 steps): 15 s on 4 vCPUs (AMD EPYC).", "r²SCAN single point with band energies (20 atoms, 36 k-points, bands at 72 k-points): 9 s on 16 vCPUs (AMD EPYC).", "r²SCAN single point with band energies, 2 runs (20 atoms, 36 k-points): 11 s (bands at 15 k-points) and 14 s (bands at 19 k-points) on 4 vCPUs (AMD EPYC).", "The learned potential PET-MAD, first guess at the structure, which DFT may not use (20 atoms): 13 s on 4 vCPUs (Intel Xeon).", "r²SCAN single point, 5 runs (20 atoms): from 13 s (48 k-points) to 20 s (36 k-points, spin-polarised) on 4 vCPUs (AMD EPYC), summing to 86 s.", "r²SCAN relaxation, 2 runs (20 atoms): 15 s (24 k-points, 5 steps) and 17 s (36 k-points, 4 steps) on 4 vCPUs (AMD EPYC).", "r²SCAN relaxation (120 atoms, 2×2×2 k-mesh, 5 steps): 81 s on 16 vCPUs (AMD EPYC).", "r²SCAN single point with band energies, 2 runs: 6 s (20 atoms, 36 k-points, bands at 70 k-points) and 46 s (120 atoms, 1 k-point, bands at 7 k-points) on 16 vCPUs (AMD EPYC).", "r²SCAN single point with band energies, 3 runs (20 atoms, bands at 4 k-points): from 4 s (6 k-points) to 9 s (36 k-points) on 4 vCPUs (AMD EPYC), summing to 17 s.", "The learned potential PET-MAD, relaxations of the shaken end members, with the choice of their supercell (120 atoms): 41 s on 4 vCPUs (Intel Xeon).", "HSE06 single point with band energies, 4 runs (20 atoms, bands at 4 k-points): from 13 s (24 k-points) to 23 s (6 k-points) on 16 vCPUs (AMD EPYC), summing to 73 s.", "icet and the learned potential PET-MAD, search for a special quasirandom structure, and its relaxation to start DFT from (120 atoms): 46 s on 4 vCPUs (Intel Xeon).", "r²SCAN+SOC single point with band energies, 2 runs (20 atoms, 6 k-points, bands at 4 k-points): 19 to 21 s each on 4 vCPUs (AMD EPYC).", "HSE06 single point with unfolded bands (120 atoms, 1 k-point, bands at 4 k-points): 46 min on 16 vCPUs (AMD EPYC).", "Together these used 14 vCPU-hours.", "Its runs, timed or not, include those on its pure end members."]}}